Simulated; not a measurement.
{"formula": "Y3NiAl3Sn2", "space_group": "P-62m", "property": "electric field gradients and quadrupole couplings", "method": {"name": "r²SCAN", "program": "our DFT code", "known_error": "In our tests on 74 crystals, 83 quadrupole couplings of various elements lay typically 10% from the measured ones, and within 25% four times in five, though small ones can be far off."}, "notes": ["The gradients are for atoms at rest. Vzz is the tensor's principal value of largest size. A coupling is the size of eQVzz/h, for the isotope's tabulated quadrupole moment Q (Stone, IAEA, INDC(NDS)-0833, 2021).", "Spin–orbit coupling is left out, which can move the gradients at and beside Sn. In our tests it moved some heavy elements' by next to nothing, and Bi's in Bi₂Se₃ by over half.", "The gradient at Ni is less sure than the known error says. In our repeats of gradients over 0.3 × 10²¹ V/m² that passed our other checks, our DFT code's and VASP's sizes differed by over a quarter at 17 of 48 sites of Ni and 12 of 44 of Ir, against 4% of all others."], "caution": "Some of these results are doubtful; see the notes after them.", "values": {"sites": {"Y": {"Vzz_1e21_V_per_m2": -0.74, "asymmetry": 0.18}, "Ni": {"Vzz_1e21_V_per_m2": 1.3, "asymmetry": 0.0, "isotope": "61Ni", "quadrupole_coupling_size_MHz": 5.1, "highest_NQR_line_MHz": 2.55}, "Al": {"Vzz_1e21_V_per_m2": -1.7, "asymmetry": 0.69, "Vzz_axis": "along c", "isotope": "27Al", "quadrupole_coupling_size_MHz": 6.03, "highest_NQR_line_MHz": 1.68}, "Sn": {"Vzz_1e21_V_per_m2": -15.8, "asymmetry": 0.0}}}, "structure": {"cell": {"a": 7.235, "c": 4.267}, "sites": [["Y", "3f", 0.385, 0, 0], ["Ni", "1a", 0, 0, 0], ["Al", "3g", 0.7831, 0, 0.5], ["Sn", "2d", "1/3", "2/3", 0.5]], "relaxed_in": "r²SCAN", "starting_structure": "a calculated one from the Alexandria database"}, "ground_state": {"method": "r²SCAN", "program": "our DFT code", "energy_above_hull_meV_per_atom": 52, "magnetic_order": "none"}, "notes_on_the_results": {"notes": ["By Löwdin's projections, Al's p orbital along the axis of Vzz holds 0.91 electrons, and the two across it 0.71 each on average. These counts move charge from anions to cations, so they compare only between sites with like neighbours, and to about 0.03 electron. In our tests an imbalance of under 0.2 electron followed the gradient poorly.", "At Y, Ni and Sn, a coarser mesh of k-points may change the gradient by up to a quarter, or by 0.04 × 10²¹ V/m² where it is small."]}, "run_times": {"this_property": ["Our DFT code, r²SCAN single point with electric field gradients (9 atoms, 2,736 k-points): 21 s on 16 vCPUs (AMD EPYC).", "Our DFT code, r²SCAN single point with electric field gradients (9 atoms, 1,215 k-points): 40 s on 4 vCPUs (AMD EPYC).", "Our DFT code, r²SCAN single point (9 atoms, 588 k-points): 30 s on 4 vCPUs (AMD EPYC).", "Together these used 10 vCPU-minutes."]}}